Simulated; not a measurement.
{"formula": "C3H12Li2N6O7S", "space_group": "C2/c", "property": "large polarons", "method": {"name": "r²SCAN+rVV10, by Fröhlich's model and Feynman's solution of it, from the band masses, the Born charges and the vibrations at Γ, with the response to a field in r²SCAN", "program": "dft", "known_error": "In our tests on six simple semiconductors and halides, the electrons' coupling lay within 20% of the value that follows from measurements in five (listed by Devreese, arXiv:cond-mat/0004497) and was half of it in CuCl (whose measured phonon we took from memory), and holes, edges of d or f bands and compounds of Pb, Bi or Po weren't tested."}, "notes": ["Masses are in electron masses, at the polar phonons' energy from each band edge, and α is the Fröhlich coupling. The model leaves out short-range forces, which can trap a carrier whatever its α.", "Here k is in the reciprocal vectors of the cell that is given.", "The remaining notes are on the crystal's structure and ground state.", "The gap in r²SCAN+rVV10 is typically 20 to 30% too narrow, by our tests."], "caution": "Some of these results are doubtful; see the notes after them.", "structure": {"cell": {"a": 17.01, "b": 9.178, "c": 7.678, "beta": 112.79}, "sites": [["Li", "8f", 0.0707, 0.1923, 0.1695], ["C", "4e", 0, 0.4586, 0.25], ["C", "8f", 0.2455, 0.3312, 0.2362], ["O", "4e", 0, 0.3219, 0.25], ["O", "8f", 0.0042, 0.1755, 0.9093], ["O", "8f", 0.0771, 0.0121, 0.3059], ["O", "8f", 0.176, 0.2907, 0.243], ["N", "8f", 0.0639, 0.4646, 0.7306], ["N", "8f", 0.1796, 0.209, 0.6285], ["N", "8f", 0.247, 0.4159, 0.0949], ["H", "8f", 0.0522, 0.3593, 0.6865], ["H", "8f", 0.1043, 0.4753, 0.1912], ["H", "8f", 0.1248, 0.1588, 0.617], ["H", "8f", 0.1816, 0.2478, 0.5066], ["H", "8f", 0.1915, 0.433, 0.9839], ["H", "8f", 0.1967, 0.0496, 0.9073], ["S", "4e", 0, 0.9194, 0.25]], "relaxed_in": "r²SCAN+rVV10", "starting_structure": "a calculated one from the Materials Project"}, "values": {"electron_frohlich_coupling": 4.88, "electron_polaron_binding_meV": 306, "electron_polaron_mass_m_e": null, "hole_frohlich_coupling": null, "hole_polaron_binding_meV": null, "hole_polaron_mass_m_e": null, "mean_longitudinal_polar_phonon_meV": 59}, "ground_state": {"method": "r²SCAN+rVV10", "program": "dft", "energy_above_hull_meV_per_atom": 2, "magnetic_order": "none"}, "notes_on_the_results": {"notes": ["ε∞ is 2.40 and ε₀ is 5.19, and 1/ε∞ − 1/ε₀, as a mean over directions, is 0.223. The longitudinal polar modes that screen most lie between 16 and 202 meV. One mean stands for them only roughly.", "Electrons, at Γ: the conductivity mass is 1.5, and α uses ⟨√m⟩² = 1.6. Summed over the polar modes, α is 4.88, and with a mean phonon of 58 meV the length √(ħ/2mω) is 6.3 Å. The polaron is bound by 306 meV, and its mass is 8.4. With the band's anisotropy, the coupling is taken to add to the polaron's mass as α = 5.69 would in a round band. By direction and band, the masses run from about 1.0 to 4.2 or more, so one mass stands for them only roughly. The polaron's mass counts as no value, since at so strong a coupling it rises steeply with any error in α, and the carrier may trap itself.", "Holes, at Γ: the conductivity mass is 5.4, and α uses ⟨√m⟩² = 8.4. Summed over the polar modes, α is 10.81, and with a mean phonon of 59 meV the length √(ħ/2mω) is 2.8 Å. The polaron is bound by 897 meV, and its mass is 15000. With the band's anisotropy, the coupling is taken to add to the polaron's mass as α = 19.93 would in a round band. By direction and band, the masses run from about 1.7 to 44 or more, so one mass stands for them only roughly. The polaron's binding and mass are unsure, since so strongly coupled a carrier may well trap itself and hop, which a large polaron's model doesn't describe. None of these numbers for the holes counts as a value, since in r²SCAN+rVV10 another valley at a point near k = (1, 0.07, 0), or a flat stretch of the band, lies within 0.05 eV of their edge, and the model leaves that out."]}, "run_times": {"this_property": ["r²SCAN+rVV10 finite-difference Γ-point phonons with their ground state (62 atoms, 24 k-points): 15 min on 16 vCPUs (Intel Xeon).", "r²SCAN DFPT permittivity and Born charges with their ground state (62 atoms, 24 k-points, further k-points of its own for the field's response): 49 s on 16 vCPUs (Intel Xeon).", "r²SCAN+rVV10 single point with band energies, 2 runs (62 atoms, 24 k-points): 14 s (bands at 15 k-points) and 58 s (bands at 105 k-points) on 16 vCPUs (Intel Xeon).", "Together these used 4.6 vCPU-hours."]}}